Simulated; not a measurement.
{"series": "Loss of Cl from PClZ2 as a radical, in the gas", "what_changes": "the ligand Z, which stays", "about": "These values are gathered from the members' own records, and the series may have further members that aren't given here. A pair of members is compared in the methods that have both. The methods disagree on it if two put it in opposite orders, each by more than any stated margin, and it's otherwise too close to tell if one is within that margin. Signs are counted likewise. A percentage is null where the mean size is within the margin. Agreement between methods doesn't show that they're right.", "quantities": [{"quantity": "the reaction's enthalpy at 298 K, in kJ/mol", "methods_and_checks": ["Single points, in Gaussian bases, on PBE0-D3(BJ) structures, with shared vibrational and spin–orbit terms. CCSD(T) is in a triple-zeta basis, with MP2's correction to quadruple zeta. A member may never have been made. The check that follows covers only the members that are marked as within it. On 36 measured main-group bond enthalpies (nearly all to H, halogens or alkyls, and none of them to Ga or In), ωB97M-V is off by a mean of 10 kJ/mol (3.1%), and passes the marks that were set beforehand."], "members": [{"member": "PH2Cl (Z = H)", "note": "It's within the check.", "ωB97M-V": 333.0, "PBE0-D3(BJ)": 325.6, "r²SCAN-D4": 320.0, "ωB97M(2)": 326.3, "CCSD(T)": 316.4}, {"member": "PMe2Cl (Z = Me)", "note": "It's within the check.", "ωB97M-V": 361.8, "PBE0-D3(BJ)": 351.6, "r²SCAN-D4": 348.1, "ωB97M(2)": 356.9, "CCSD(T)": 347.2}, {"member": "PCl3 (Z = Cl)", "note": "It's within the check. ωB97M-V is 9% from this reaction's measured enthalpy, which is 356 kJ/mol by the data of Luo, Bond Dissociation Energies, CRC Handbook of Chemistry and Physics (2010), Tables 2 to 4. Either may be at fault.", "ωB97M-V": 324.3, "PBE0-D3(BJ)": 316.3, "r²SCAN-D4": 315.9, "ωB97M(2)": 319.1, "CCSD(T)": 310.7}], "agreement": {"margin": 4.0, "all methods": {"on_each_member's_sign": {"agree": 3, "disagree": 0}, "on_each_pair's_order": {"agree": 3, "disagree": 0}}, "PBE0-D3(BJ) against ωB97M-V": {"on_each_member's_sign": {"agree": 3, "disagree": 0}, "on_each_pair's_order": {"agree": 3, "disagree": 0}, "mean_difference": -8.53, "mean_absolute_difference_as_percent_of_the_mean_size": 2.5, "mean_absolute_difference_in_changes_between_members_as_percent_of_their_mean_size": 7.5}, "r²SCAN-D4 against ωB97M-V": {"on_each_member's_sign": {"agree": 3, "disagree": 0}, "on_each_pair's_order": {"agree": 3, "disagree": 0}, "mean_difference": -11.7, "mean_absolute_difference_as_percent_of_the_mean_size": 3.4, "mean_absolute_difference_in_changes_between_members_as_percent_of_their_mean_size": 14.1}, "ωB97M(2) against ωB97M-V": {"on_each_member's_sign": {"agree": 3, "disagree": 0}, "on_each_pair's_order": {"agree": 3, "disagree": 0}, "mean_difference": -5.6, "mean_absolute_difference_as_percent_of_the_mean_size": 1.6, "mean_absolute_difference_in_changes_between_members_as_percent_of_their_mean_size": 4.8}, "CCSD(T) against ωB97M-V": {"on_each_member's_sign": {"agree": 3, "disagree": 0}, "on_each_pair's_order": {"agree": 3, "disagree": 0}, "mean_difference": -14.9, "mean_absolute_difference_as_percent_of_the_mean_size": 4.4, "mean_absolute_difference_in_changes_between_members_as_percent_of_their_mean_size": 8.0}}}, {"quantity": "the length of the bond that breaks, in Å", "methods_and_checks": ["Relaxed in PBE0-D3(BJ), in the DFT code. On 33 measured gas-phase bond lengths, PBE0-D3(BJ) is off by a mean of 0.009 Å (0.5%), and passes the marks that were set beforehand."], "members": [{"member": "PH2Cl (Z = H)", "PBE0-D3(BJ)": 2.064}, {"member": "PMe2Cl (Z = Me)", "PBE0-D3(BJ)": 2.078}, {"member": "PCl3 (Z = Cl)", "PBE0-D3(BJ)": 2.048}]}]}